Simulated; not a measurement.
{"formula": "Bi2O2(SeO3)", "space_group": "Aem2", "property": "the electronic and static permittivities, Born charges and optical vibrations at Γ", "method": {"name": "the dielectric response, starting from the crystal as relaxed in PBE", "program": "our DFT code", "run_in": "PBE", "as_run": ["Our DFT code calculated the response to a field and the vibrations at Γ by perturbation theory in PBE, for the relaxed crystal."], "by_quantity": ["birefringence: PBE, of the electrons alone, at long wavelengths; in size", "refractive index: PBE, of the electrons alone, at long wavelengths"], "in_general": "Perturbation theory gives the electronic permittivity and, except in most magnets, the Born charges. Where it can't take the ground state's functional, another stands in. Harmonic vibrations give the ions' part. Against measurements, r²SCAN's electronic permittivity was typically 5% off (HSE06's 2%), at worst 31% high or 66% low, and the top frequency 3%. Across 120 crystals, r²SCAN's static permittivity was typically 4% off below 20, and 21% above. Our DFT code gives the electrons' response and force constants. A repeat uses VASP. Our own scripts take slopes where runs give only forces or Berry phases, impose symmetry and sum rules, find the modes, and apply Gonze and Lee's formulas."}, "notes": ["Our DFT code calculated the response to a field and the vibrations at Γ by perturbation theory in PBE, for the relaxed crystal."], "caution": "Some of these results are doubtful; see the notes after them.", "structure": {"cell": {"a": 11.691, "b": 16.716, "c": 5.572}, "sites": [["Bi", "4c", 0.1166, 0.25, 0], ["Bi", "4c", 0.3692, 0.25, 0.4675], ["Bi", "8d", 0.1078, 0.0849, 0.4602], ["Se", "8d", 0.3554, 0.0905, 0.9635], ["O", "4a", 0, 0, 0.2481], ["O", "4c", 0.1993, 0.25, 0.3589], ["O", "8d", 0.0116, 0.1612, 0.1917], ["O", "8d", 0.2365, 0.0528, 0.1028], ["O", "8d", 0.2898, 0.1574, 0.7653], ["O", "8d", 0.4183, 0.1521, 0.1761]], "relaxed_in": "PBE", "starting_structure": "a measured one from the Crystallography Open Database"}, "values": {"electronic_permittivity": 4.96, "static_permittivity": null, "refractive_index": 2.227, "birefringence": 0.165, "lowest_optical_vibration_at_Γ_in_cm⁻¹": -19, "highest_vibration_at_Γ_without_the_longitudinal_shift_in_cm⁻¹": 769, "highest_vibration_at_Γ_with_the_longitudinal_shift_in_cm⁻¹": 773}, "notes_on_the_results": {"notes": ["Electronic permittivity ε∞, with the ions held: 4.59 along a, 4.96 along b and 5.32 along c, with a mean of 4.96. Well below the gap and above the vibrations, the mean gives a refractive index of 2.227, and the birefringence is 0.165. Light that passes straight through the layers has indices of 2.228 and 2.307, which differ by 0.080.", "Born charges in e, as means over directions, with their range over an element's sites: Bi +3.94 to +4.44, Se +2.90, O −2.64 to −2.06.", "The static permittivity is too unsure to count as a result. A polar vibration, at 19i cm⁻¹, is too near zero to tell whether the crystal would distort, since for such a vibration a real frequency under 20 cm⁻¹ can't be told from an imaginary one. From the electrons and the real vibrations alone, the static permittivity would be 13.2 along a, 16.7 along b and 37.7 along c, with a mean of 22.6.", "Optical vibrations at Γ, without the longitudinal shift, run from 19i to 769 cm⁻¹, and number 93. The lowest one's kinetic energy is 68% Bi and 24% O, and the highest one's 89% O and 11% Se. With the field that a long polar wave brings, the highest frequency in any direction is 773 cm⁻¹.", "By site, the lowest vibration's kinetic energy is 50% Bi3, 17% Bi2 and 15% O2."], "on_the_method": {"caveats": ["The static permittivity is too unsure to count as a result. A polar vibration, at 19i cm⁻¹, is too near zero to tell whether the crystal would distort, since for such a vibration a real frequency under 20 cm⁻¹ can't be told from an imaginary one."]}}, "run_times": {"this_calculation": ["Our DFT code, PBE DFPT Γ-point phonons, permittivity and Born charges with their ground state (32 atoms, 16 k-points, 96-point k-mesh for the field's response in a reduced basis): 15 min on 16 vCPUs (AMD EPYC)."]}}